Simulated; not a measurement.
{"case": "Na as an interstitial at the interface of Ge on Si(001)", "method": "The results below are calculated by density functional theory, and not measured. Each follows the name of its functional. The learned potential PET-MAD relaxed 113 starting structures. From its lowest, the roomiest holes and displacements of the best, r²SCAN in our DFT code (PAW, 500 eV, Gaussian smearing of 0.1 eV) relaxed 29 to 0.02 eV/Å on a shifted 3×3 k-mesh, and gave the listed sites' values on 7×7. The cell keeps the clean superlattice's size. HSE06, also in our DFT code, ran on the whole cell at r²SCAN's structures. Its value is its difference from r²SCAN on 3×3, added to r²SCAN's. Taking that on 2×2 instead moves the energies and shifts that are given by up to 0.01 eV. Band edges are the bulk crystal's in the same functional, placed in the cell by the potential at its atoms. For the lower density, only each region's lowest site, and any undistorted rival of a distorted one, were relaxed again by r²SCAN in a wider cell, with spin where they had it and values on 4×4. The meshes leave a change of under about 0.03 eV between the densities unresolved. A site has spin only where a moment is given. Nothing has spin–orbit coupling.", "check_against_measurements": "Eight partition energies, of B, P and As between Si or Ge and SiGe and of Be and Zn at junctions on GaAs and InP, were compared with values worked out from measured concentrations, after scaling to the measured alloy where that differed. r²SCAN had the preferred side right in all eight and missed them by 0.05 eV (root mean square), and HSE06 by 0.07 eV, against 0.12 eV for guessing no preference. Arsenic was tested only against Ge, and the values on Si are means over two ordered alloys, of which that with 25% Ge gave P no preference. No measurement tested the segregation energies to the interface itself, the shifts, the offsets, any interstitial, any other dopant or host, or any other sort of junction.", "numerical_checks": "In 13 cases at such junctions, r²SCAN single points in VASP came within 0.02 eV of our DFT code's for one segregation energy each and any shift, and a finer k-mesh moved those by up to 0.02 eV. A longer search found no lower site for that energy. In eight more, with Li, Na, Cu, Br, Tl, Pb, Sc and Cd, r²SCAN in VASP came within 0.03 eV.", "limits": "This is one ordered interface at 0 K, with one dopant atom in each cell. It has no steps, dislocations, vacancies, clusters or second phases, which can dominate a real sample, and nothing tests whether so much of the dopant would dissolve.", "interface": "Calculated figures here are r²SCAN's, unless another method is named. The cell is a coherent (001) superlattice of 27 Å of Si and 29 Å of Ge, in the diamond structure, at r²SCAN's lattice constant of Si (a = 5.444 Å). The Ge is compressed by 4.1% in the plane. In r²SCAN the clean cell has a gap of only 0.17 eV on a k-mesh through Γ, so a small shift of the bands can move charge between the layers. The atoms and the period were relaxed in r²SCAN from the ideal lattice's sites. No intermixed or stepped interface was tried, and there are no dislocations.", "definitions": "The segregation energy is that of the cell with Na on the lowest site found at the interface, less that with it on the lowest found in one side's interior, both as an interstitial. It is negative where the dopant prefers the interface, which reaches from about 2.7 Å under the boundary to 2.9 Å over it. The boundary is the height at which Si, below, meets Ge. The energies in sites count from that lowest site at the interface. Every cell is neutral and has one dopant, so in an interior too the dopants form a sheet. Its carriers can pass to the other side, 1 to 2 nm away, so that reference isn't a bulk crystal's at a set Fermi level. The shift is the rise that the dopant gives to the bands of Ge against those of Si, from the electrostatic potential at each side's deep atoms, followed along its slope to the boundary. Only one of the cell's two interfaces is doped. An offset is the edge of Ge less that of Si. Na was also tried in place of Ge or Si, with DFT only where the potential put that near the lowest. Sites that replace different atoms are compared at the chemical potentials that the crystals Si and Ge set.", "dopant_density_in_1e14_per_cm2": 1.69, "segregation_energy_eV": {"from the interior of Si": {"r2SCAN": -0.29, "HSE06": -0.28}, "from the interior of Ge": {"r2SCAN": -0.08, "HSE06": -0.07}}, "band_offset_shift_eV": {"r2SCAN": null, "HSE06": null}, "lowest_site_at_the_interface": {"relaxed_in": "r2SCAN", "place": "the interface", "sort": "as an interstitial", "height_over_the_boundary_A": 2.2, "neighbours": "9 Ge at 2.56 to 2.92 Å and 1 Si at 2.93 Å"}, "partition_energy_eV": {"inside Ge less inside Si": {"r2SCAN": -0.22, "HSE06": -0.22}}, "band_offsets_eV": {"r2SCAN": {"clean": {"valence": 0.81, "conduction": 0.32}}, "HSE06": {"clean": {"valence": 0.87, "conduction": 0.27}}}, "at_a_lower_density_in_r2SCAN": {"dopant_density_in_1e14_per_cm2": 0.84, "segregation_energy_eV": {"from the interior of Si": -0.32, "from the interior of Ge": -0.07}, "band_offset_shift_eV": null, "neighbours_at_the_interface": "9 Ge at 2.56 to 2.92 Å and 1 Si at 2.92 Å"}, "sites": [{"relaxed_in": "r2SCAN", "place": "the interior of Si", "sort": "as an interstitial", "height_over_the_boundary_A": -14.3, "neighbours": "10 Si at 2.50 to 2.80 Å", "counts_as_the_interface": false, "energy_eV": {"r2SCAN": 0.29}}, {"relaxed_in": "r2SCAN", "place": "the interior of Si", "sort": "as an interstitial", "height_over_the_boundary_A": -12.9, "neighbours": "10 Si at 2.50 to 2.80 Å", "counts_as_the_interface": false, "energy_eV": {"r2SCAN": 0.29, "HSE06": 0.28}}, {"relaxed_in": "r2SCAN", "place": "the interface", "sort": "as an interstitial", "height_over_the_boundary_A": -2.0, "neighbours": "9 Si at 2.50 to 2.81 Å and 1 Ge at 2.80 Å", "counts_as_the_interface": true, "energy_eV": {"r2SCAN": 0.36}, "band_offset_shift_eV": {"r2SCAN": null}}, {"relaxed_in": "r2SCAN", "place": "the interface", "sort": "as an interstitial", "height_over_the_boundary_A": -0.6, "neighbours": "3 Ge at 2.51 to 2.85 Å and 7 Si at 2.52 to 2.84 Å", "counts_as_the_interface": true, "energy_eV": {"r2SCAN": 0.26}, "band_offset_shift_eV": {"r2SCAN": null}}, {"relaxed_in": "r2SCAN", "place": "the interface", "sort": "as an interstitial", "height_over_the_boundary_A": 0.8, "neighbours": "7 Ge at 2.54 to 2.89 Å and 3 Si at 2.55 to 2.88 Å", "counts_as_the_interface": true, "energy_eV": {"r2SCAN": 0.09, "HSE06": 0.08}, "band_offset_shift_eV": {"r2SCAN": null, "HSE06": null}}, {"relaxed_in": "r2SCAN", "place": "the interface", "sort": "as an interstitial", "height_over_the_boundary_A": 2.2, "neighbours": "9 Ge at 2.56 to 2.92 Å and 1 Si at 2.93 Å", "counts_as_the_interface": true, "energy_eV": {"r2SCAN": 0.0, "HSE06": 0.0}, "band_offset_shift_eV": {"r2SCAN": null, "HSE06": null}}, {"relaxed_in": "r2SCAN", "place": "the interior of Ge", "sort": "as an interstitial", "height_over_the_boundary_A": 13.8, "neighbours": "10 Ge at 2.57 to 2.94 Å", "counts_as_the_interface": false, "energy_eV": {"r2SCAN": 0.08}}, {"relaxed_in": "r2SCAN", "place": "the interior of Ge", "sort": "as an interstitial", "height_over_the_boundary_A": 15.3, "neighbours": "10 Ge at 2.57 to 2.94 Å", "counts_as_the_interface": false, "energy_eV": {"r2SCAN": 0.08, "HSE06": 0.07}}], "change_in_an_electrons_potential_energy": {"about": "In r²SCAN, with the dopant on that lowest site: the median over the other atoms in slices of 4 Å, against the deep atoms of Si.", "height_over_the_boundary_A": [-26, -22, -18, -14, -10, -6, -2, 2, 7, 10, 14, 18, 22, 25, 28], "eV": [-0.08, -0.04, 0.0, 0.02, 0.0, -0.08, -0.29, -0.53, -0.46, -0.36, -0.29, -0.23, -0.18, -0.14, -0.11]}, "why_null": ["For r²SCAN's shift, HSE06's shift, the lower density's shift and a shift in sites: the doped cell has a partly filled band or bent bands, so that the shift depends on where it's read."], "structures": {"about": "Cartesian positions in Å, both relaxed in r²SCAN. The doped one has the lowest site at the interface, and began from PET-MAD's relaxed structure. Atoms count from 1.", "cell": [[7.6995, 0.0, 0.0], [0.0, 7.6995, 0.0], [0.0, 0.0, 56.3538]], "boundary_z": 27.24, "clean": ["Si -0.001 0.001 0.698", "Si -0.001 3.850 0.698", "Si 3.849 0.000 0.698", "Si 3.849 3.850 0.699", "Si 1.924 0.000 2.054", "Si 1.924 3.850 2.054", "Si 5.774 0.000 2.054", "Si 5.774 3.850 2.054", "Si 1.924 1.925 3.415", "Si 1.924 5.775 3.416", "Si 5.774 1.925 3.415", "Si 5.774 5.775 3.416", "Si -0.001 1.925 4.776", "Si -0.001 5.775 4.776", "Si 3.849 1.925 4.776", "Si 3.849 5.775 4.776", "Si -0.001 0.000 6.136", "Si -0.001 3.850 6.136", "Si 3.849 0.000 6.137", "Si 3.849 3.850 6.136", "Si 1.924 0.000 7.497", "Si 1.924 3.850 7.497", "Si 5.774 0.001 7.497", "Si 5.774 3.850 7.497", "Si 1.924 1.925 8.858", "Si 1.924 5.775 8.857", "Si 5.774 1.926 8.857", "Si 5.774 5.775 8.857", "Si -0.001 1.925 10.218", "Si -0.001 5.775 10.218", "Si 3.849 1.925 10.218", "Si 3.849 5.775 10.218", "Si -0.001 0.000 11.578", "Si -0.001 3.850 11.578", "Si 3.849 0.000 11.578", "Si 3.849 3.850 11.578", "Si 1.924 0.000 12.939", "Si 1.924 3.850 12.939", "Si 5.774 0.000 12.939", "Si 5.774 3.850 12.939", "Si 1.924 1.925 14.299", "Si 1.924 5.775 14.299", "Si 5.774 1.925 14.299", "Si 5.774 5.775 14.299", "Si -0.001 1.925 15.660", "Si -0.001 5.774 15.660", "Si 3.849 1.925 15.660", "Si 3.849 5.775 15.660", "Si -0.001 0.000 17.020", "Si -0.001 3.850 17.020", "Si 3.849 0.000 17.020", "Si 3.849 3.850 17.020", "Si 1.924 0.000 18.381", "Si 1.924 3.850 18.381", "Si 5.774 0.000 18.381", "Si 5.774 3.850 18.381", "Si 1.925 1.925 19.741", "Si 1.924 5.775 19.741", "Si 5.774 1.925 19.741", "Si 5.774 5.775 19.741", "Si 0.000 1.924 21.102", "Si -0.001 5.774 21.102", "Si 3.850 1.924 21.102", "Si 3.849 5.774 21.101", "Si -0.001 -0.001 22.462", "Si -0.001 3.849 22.462", "Si 3.849 -0.001 22.462", "Si 3.849 3.849 22.462", "Si 1.924 -0.001 23.822", "Si 1.924 3.849 23.823", "Si 5.773 0.000 23.822", "Si 5.774 3.849 23.823", "Si 1.924 1.924 25.184", "Si 1.925 5.774 25.184", "Si 5.774 1.924 25.184", "Si 5.774 5.774 25.184", "Si -0.001 1.924 26.540", "Si 0.000 5.774 26.540", "Si 3.849 1.924 26.540", "Si 3.849 5.774 26.540", "Ge -0.002 -0.001 27.943", "Ge -0.001 3.849 27.943", "Ge 3.848 -0.001 27.943", "Ge 3.849 3.849 27.943", "Ge 1.923 0.000 29.405", "Ge 1.924 3.849 29.405", "Ge 5.773 -0.001 29.405", "Ge 5.774 3.850 29.404", "Ge 1.925 1.925 30.861", "Ge 1.925 5.774 30.861", "Ge 5.775 1.925 30.861", "Ge 5.775 5.774 30.861", "Ge 0.000 1.925 32.319", "Ge 0.000 5.775 32.319", "Ge 3.850 1.925 32.318", "Ge 3.850 5.774 32.319", "Ge -0.001 0.000 33.777", "Ge -0.001 3.850 33.777", "Ge 3.849 0.000 33.776", "Ge 3.848 3.849 33.777", "Ge 1.924 0.001 35.235", "Ge 1.924 3.850 35.235", "Ge 5.774 0.000 35.235", "Ge 5.774 3.850 35.235", "Ge 1.925 1.925 36.694", "Ge 1.924 5.775 36.692", "Ge 5.775 1.925 36.693", "Ge 5.774 5.775 36.693", "Ge 0.000 1.924 38.151", "Ge -0.001 5.775 38.151", "Ge 3.850 1.926 38.151", "Ge 3.849 5.775 38.151", "Ge 0.000 0.000 39.610", "Ge -0.001 3.850 39.609", "Ge 3.849 0.001 39.609", "Ge 3.849 3.851 39.609", "Ge 1.925 0.001 41.067", "Ge 1.924 3.851 41.067", "Ge 5.774 0.000 41.067", "Ge 5.774 3.850 41.067", "Ge 1.924 1.926 42.525", "Ge 1.924 5.775 42.525", "Ge 5.774 1.925 42.525", "Ge 5.774 5.774 42.526", "Ge -0.001 1.926 43.983", "Ge -0.001 5.775 43.983", "Ge 3.849 1.925 43.983", "Ge 3.849 5.775 43.983", "Ge 0.000 0.001 45.441", "Ge 0.000 3.850 45.441", "Ge 3.850 0.000 45.441", "Ge 3.850 3.850 45.442", "Ge 1.925 0.000 46.899", "Ge 1.925 3.849 46.899", "Ge 5.775 0.001 46.899", "Ge 5.775 3.851 46.900", "Ge 1.924 1.925 48.357", "Ge 1.924 5.774 48.357", "Ge 5.773 1.926 48.357", "Ge 5.774 5.776 48.357", "Ge -0.001 1.925 49.815", "Ge 0.000 5.775 49.816", "Ge 3.849 1.925 49.816", "Ge 3.849 5.775 49.815", "Ge 0.000 0.001 51.274", "Ge 0.000 3.850 51.273", "Ge 3.850 0.000 51.273", "Ge 3.850 3.851 51.273", "Ge 1.925 0.001 52.732", "Ge 1.925 3.850 52.731", "Ge 5.775 0.000 52.731", "Ge 5.775 3.850 52.731", "Ge 1.924 1.926 54.187", "Ge 1.924 5.775 54.187", "Ge 5.774 1.925 54.187", "Ge 5.774 5.775 54.187", "Ge -0.001 1.925 55.649", "Ge -0.001 5.775 55.649", "Ge 3.849 1.925 55.649", "Ge 3.849 5.775 55.649"], "doped": ["Si 0.000 -0.002 0.679", "Si 0.000 3.848 0.679", "Si 3.850 -0.002 0.679", "Si 3.850 3.848 0.679", "Si 1.925 -0.002 2.030", "Si 1.925 3.847 2.030", "Si 5.774 -0.002 2.030", "Si 5.774 3.847 2.030", "Si 1.925 1.923 3.387", "Si 1.925 5.772 3.387", "Si 5.775 1.922 3.387", "Si 5.775 5.772 3.387", "Si 0.000 1.923 4.743", "Si 0.000 5.772 4.743", "Si 3.850 1.923 4.743", "Si 3.850 5.772 4.743", "Si 0.000 -0.002 6.099", "Si 0.000 3.847 6.099", "Si 3.850 -0.002 6.099", "Si 3.850 3.847 6.099", "Si 1.925 -0.002 7.454", "Si 1.925 3.848 7.454", "Si 5.775 -0.002 7.454", "Si 5.775 3.848 7.454", "Si 1.925 1.923 8.811", "Si 1.925 5.773 8.810", "Si 5.775 1.923 8.810", "Si 5.775 5.773 8.810", "Si 0.000 1.923 10.167", "Si 0.000 5.772 10.166", "Si 3.850 1.923 10.166", "Si 3.850 5.772 10.165", "Si 0.000 -0.002 11.522", "Si 0.000 3.848 11.522", "Si 3.850 -0.002 11.522", "Si 3.850 3.848 11.522", "Si 1.925 -0.002 12.878", "Si 1.925 3.849 12.878", "Si 5.774 -0.002 12.878", "Si 5.774 3.849 12.878", "Si 1.925 1.923 14.232", "Si 1.925 5.773 14.235", "Si 5.774 1.923 14.233", "Si 5.774 5.773 14.235", "Si 0.000 1.923 15.587", "Si 0.000 5.773 15.590", "Si 3.850 1.923 15.589", "Si 3.850 5.773 15.591", "Si 0.000 0.000 16.944", "Si 0.000 3.846 16.944", "Si 3.850 0.000 16.946", "Si 3.850 3.847 16.946", "Si 1.924 0.001 18.301", "Si 1.923 3.846 18.301", "Si 5.776 0.001 18.300", "Si 5.776 3.846 18.301", "Si 1.924 1.924 19.662", "Si 1.922 5.773 19.653", "Si 5.776 1.924 19.662", "Si 5.777 5.774 19.652", "Si 0.000 1.924 21.021", "Si 0.000 5.774 21.012", "Si 3.850 1.924 21.017", "Si 3.850 5.774 21.000", "Si 0.000 -0.005 22.373", "Si 0.000 3.853 22.373", "Si 3.850 -0.009 22.362", "Si 3.851 3.858 22.362", "Si 1.930 -0.014 23.725", "Si 1.930 3.864 23.725", "Si 5.770 -0.014 23.725", "Si 5.771 3.862 23.725", "Si 1.955 1.925 25.057", "Si 1.929 5.774 25.109", "Si 5.744 1.924 25.058", "Si 5.771 5.774 25.108", "Si 0.000 1.925 26.344", "Si 0.000 5.776 26.457", "Si 3.850 1.926 26.447", "Si 3.850 5.775 26.468", "Ge 0.001 0.104 27.824", "Ge 0.000 3.748 27.823", "Ge 3.850 0.012 27.857", "Ge 3.850 3.839 27.857", "Ge 1.978 0.044 29.374", "Ge 1.977 3.806 29.373", "Ge 5.724 0.046 29.374", "Ge 5.723 3.807 29.374", "Ge 1.933 1.926 30.873", "Ge 2.054 5.775 30.917", "Ge 5.767 1.926 30.874", "Ge 5.646 5.776 30.917", "Ge 0.000 1.927 32.319", "Ge 0.000 5.777 32.314", "Ge 3.850 1.927 32.333", "Ge 3.850 5.777 32.481", "Ge 0.001 0.001 33.781", "Ge 0.001 3.852 33.781", "Ge 3.850 0.051 33.852", "Ge 3.851 3.803 33.852", "Ge 1.904 0.009 35.273", "Ge 1.904 3.845 35.273", "Ge 5.796 0.008 35.272", "Ge 5.797 3.845 35.273", "Ge 1.911 1.927 36.735", "Ge 1.922 5.777 36.719", "Ge 5.791 1.927 36.734", "Ge 5.779 5.776 36.720", "Ge 0.001 1.927 38.202", "Ge 0.001 5.777 38.180", "Ge 3.851 1.927 38.172", "Ge 3.850 5.777 38.172", "Ge 0.001 -0.003 39.644", "Ge 0.001 3.858 39.644", "Ge 3.851 0.002 39.629", "Ge 3.851 3.852 39.629", "Ge 1.929 0.000 41.091", "Ge 1.929 3.853 41.091", "Ge 5.772 0.000 41.091", "Ge 5.772 3.854 41.091", "Ge 1.927 1.926 42.543", "Ge 1.929 5.776 42.547", "Ge 5.774 1.926 42.543", "Ge 5.772 5.776 42.548", "Ge 0.001 1.926 43.997", "Ge 0.001 5.775 43.998", "Ge 3.851 1.926 44.000", "Ge 3.851 5.776 44.005", "Ge 0.001 0.001 45.453", "Ge 0.001 3.850 45.453", "Ge 3.850 0.002 45.456", "Ge 3.850 3.849 45.456", "Ge 1.924 0.001 46.909", "Ge 1.924 3.850 46.909", "Ge 5.776 0.001 46.909", "Ge 5.776 3.850 46.909", "Ge 1.924 1.925 48.363", "Ge 1.925 5.775 48.362", "Ge 5.776 1.925 48.363", "Ge 5.775 5.775 48.362", "Ge 0.000 1.925 49.818", "Ge 0.000 5.774 49.817", "Ge 3.850 1.924 49.817", "Ge 3.850 5.774 49.816", "Ge 0.000 0.000 51.272", "Ge 0.000 3.850 51.272", "Ge 3.850 -0.001 51.271", "Ge 3.850 3.849 51.271", "Ge 1.925 -0.001 52.725", "Ge 1.925 3.849 52.725", "Ge 5.774 -0.001 52.725", "Ge 5.774 3.849 52.725", "Ge 1.925 1.924 54.177", "Ge 1.925 5.773 54.177", "Ge 5.774 1.924 54.177", "Ge 5.774 5.774 54.177", "Ge 0.000 1.923 55.634", "Ge 0.000 5.773 55.634", "Ge 3.850 1.923 55.634", "Ge 3.850 5.773 55.634", "Na 7.699 5.775 29.390"]}, "run_times": ["r²SCAN relaxation in our DFT code, 24 runs (160 to 161 atoms): 106 to 361 s each on 16 vCPUs (AMD EPYC, Intel Xeon).", "search of the dopant's sites with the learned potential PET-MAD (160 atoms): 477 s on 16 vCPUs (AMD EPYC).", "r²SCAN single point in our DFT code, 17 runs (2 to 161 atoms): 4 to 274 s each on 16 vCPUs (AMD EPYC).", "r²SCAN relaxation in our DFT code, 10 runs (161 to 321 atoms): 99 to 387 s each on 32 vCPUs (AMD EPYC, Intel Xeon).", "r²SCAN single point in our DFT code, 13 runs (160 to 321 atoms): 180 to 432 s each on 32 vCPUs (AMD EPYC).", "HSE06 single point in our DFT code, 10 runs (160 to 161 atoms): 79 to 266 s each on 32 vCPUs (AMD EPYC).", "r²SCAN band edges of a bulk crystal in our DFT code, 4 runs (2 atoms): 4 to 6 s each on 16 vCPUs (AMD EPYC).", "HSE06 band edges of a bulk crystal in our DFT code, 2 runs (2 atoms): 6 to 8 s each on 16 vCPUs (AMD EPYC)."]}